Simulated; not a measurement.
{"formula": "Fe2MnGe", "space_group": "Fm-3m", "property": "relaxed structure and formation energy", "method": {"name": "r²SCAN", "program": "dft", "known_error": "On magnetic metals in our tests, it missed measured formation enthalpies by 0.08 eV per atom and volumes by 2% on average. Its competing phases and elements may have used one too. Put on one zero, their energies agreed within 0.13 meV per atom in nine of ten, but about one magnetic run in fifty ended in another state."}, "notes": ["A learned potential took the relaxation's first steps, and DFT finished it. No distortion of lower symmetry was looked for, except any that an order of spins or orbitals brings, so the crystal may be unstable against one.", "The hull is built from a list of measured and predicted phases of these elements, in the same method. Most of those were relaxed by a learned potential and then loosely by DFT, which in a few left the potential's cell as it was.", "In our tests the cohesive energies of 22 transition metals missed by 0.4 eV per atom on average, and a compound carries its elements' errors in proportion.", "The states at the Fermi level are averaged over about 0.1 eV.", "Our list of phases has no other structure of this formula, so none was compared.", "The relaxed crystal is itself among the listed phases, one from the Materials Project.", "r²SCAN puts the magnetic metals Cr, Fe and Co too low in energy beside many of their compounds, so one that has been made can seem unstable, most of all where that element is among its competing phases. In our tests, the formation energies of CoSb, Co₂P, Zr₂Co, HfCo₂, FeGe, FeSi and Cr₃Si lay about 0.1 to 0.2 eV per atom above measured ones, but those of Pt's alloys with Cr or Fe (CrPt₃, FePt, FePt₃ and Fe₃Pt) lay about as far below.", "r²SCAN can give a metal moments that are too large, or that the real one lacks, and can choose the wrong order."], "caution": "Some of these results are doubtful; see the notes after them.", "values": {"formation_energy_eV_per_atom": 0.011, "energy_above_hull_meV_per_atom": 132, "cohesive_energy_eV_per_atom": 4.1, "band_gap_eV": 0.0, "states_at_fermi_level_per_eV_per_atom": 0.58, "unenhanced_sommerfeld_coefficient_mJ_per_K2_per_mol_of_atoms": 1.37, "density_g_per_cm3": 8.18, "volume_Å3_per_atom": 12.14, "magnetic_order": "antiferromagnetic", "kind_of_order_is_decided_in_this_method": true, "net_moment_μB_per_formula_unit": 0.0, "dimensions_of_bonding": 3, "is_polar": false, "nearest_neighbours_Å": {"Fe–Ge": 2.51, "Fe–Mn": 2.51}, "neighbours": {"Fe": "4 Mn at 2.51 Å, 4 Ge at 2.51 Å and 6 Fe at 2.90 Å", "Mn": "8 Fe at 2.51 Å and 6 Ge at 2.90 Å", "Ge": "8 Fe at 2.51 Å and 6 Mn at 2.90 Å"}, "lowest_mixture_of_other_formulas": [{"formula": "MnFeGe", "space_group": "Pnma", "share_of_atoms": 0.58, "formation_energy_eV_per_atom": -0.157, "structure_is_by_analogy": true}, {"formula": "Fe9Ge", "space_group": "C2/m", "share_of_atoms": 0.341, "formation_energy_eV_per_atom": -0.05, "structure_is_by_analogy": true}, {"formula": "Mn5Ge2", "space_group": "Ibam", "share_of_atoms": 0.08, "formation_energy_eV_per_atom": -0.169, "structure_is_from": "the Materials Project"}], "energy_above_that_mixture_meV_per_atom": 132}, "measured": ["Measured on Fe2MnGe (hexagonal DO19, P63/mmc): saturation moment per atom 1.212 μB (5 K, vibrating sample magnetometry).", "Measured on Fe2MnGe (hexagonal DO19, P63/mmc): saturation moment per atom 1.255 μB (5 K, vibrating sample magnetometry)."], "structure": {"cell": {"a": 5.791}, "sites": [["Fe", "8c", 0.25, 0.25, 0.25], ["Mn", "4a", 0, 0, 0], ["Ge", "4b", 0.5, 0.5, 0.5]], "relaxed_in": "r²SCAN", "before_relaxation": {"source": "a calculated one from the Open Quantum Materials Database", "space_group": "Fm-3m", "cell": {"a": 5.685}, "sites": [["Fe", "8c", 0.25, 0.25, 0.25], ["Mn", "4a", 0, 0, 0], ["Ge", "4b", 0.5, 0.5, 0.5]]}}, "notes_on_the_results": {"notes": ["The formation energy is relative to ferromagnetic bcc Fe, antiferromagnetic δ-Mn (lower in r²SCAN than its usual form) and diamond Ge.", "In its magnetic order, a distortion strains the crystal by up to 0.2% and shifts atoms by up to 0.04 Å, which is averaged out in the structure that is given."]}, "run_times": {"relaxation_and_ground_state": ["The learned potential PET-OMat, first guess at the structure, which DFT may not use (4 atoms): 8 s on 4 vCPUs (Intel Xeon).", "r²SCAN single point, 16 runs: from 4 s (4 atoms, 9×9×9 k-mesh, spin-polarised, light settings) to 31 s (8 atoms, 512 k-points, spin-polarised, light settings) on 4 vCPUs, summing to 2.8 min.", "r²SCAN relaxation (4 atoms, 1,024 k-points, spin-polarised, 10 steps): 28 s on 4 vCPUs (Intel Xeon).", "r²SCAN relaxation, 3 runs (spin-polarised): from 9 s (4 atoms, 16×16×16 k-mesh, 6 steps) to 12 s (8 atoms, 392 k-points, 8 steps) on 16 vCPUs (AMD EPYC), summing to 30 s.", "r²SCAN single point (8 atoms, 512 k-points, spin-polarised, light settings): 13 s on 4 vCPUs (AMD EPYC).", "r²SCAN single point with band energies (8 atoms, 864 k-points, bands at 205 k-points, spin-polarised): 11 s on 16 vCPUs (AMD EPYC).", "Together these used 25 vCPU-minutes."]}}